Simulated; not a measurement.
{"reaction": "PCl2(NH2) → PCl2 + NH2", "what": "Loss of NH2 from aminodichlorophosphine as a radical, in the gas", "ligands": {"NH2": "amido"}, "about": "Each species is calculated as one uncharged molecule in vacuum, in its lowest form found, whatever its form in a real solid, liquid or vapour. Molecules are chosen to fill series, and some have never been made.", "series": ["Loss of NH2 from MCl2(NH2) as a radical, in the gas", "Loss of X from PCl2X as a radical, in the gas", "Loss of NH2 from P(NH2)Z2 as a radical, in the gas"], "method": {"program": "The DFT code, in Gaussian basis sets, with all electrons and scalar relativity (X2C).", "structures": "Shapes, conformers and spins were searched with the learned potential OrbMol-v2. The lowest few of each spin were then relaxed in PBE0-D3(BJ), which also gave the harmonic vibrations. That used x2c-TZVPPall on C and H, and the energies' basis on other atoms.", "energies": "Single points on those structures, each with a search for lower electronic states, in x2c-TZVPPall (quadruple zeta from K on) with added diffuse functions, and with no counterpoise correction. Open shells are unrestricted, and so is a singlet where that lowers it. Each species has the spin that is lowest in ωB97M-V, which is the main method. ωB97M(2) is a double hybrid.", "CCSD(T)": "On restricted Hartree–Fock orbitals, in x2c-TZVPPall, plus MP2's change on going to x2c-QZVPPall with added diffuse functions. Hf to Hg instead have cc-pwCVTZ-PP and cc-pwCVQZ-PP, with core potentials. The valence is correlated, with any shells just under it, and the rest is frozen. It isn't extrapolated to a complete basis.", "thermal_terms": "An ideal gas at 1 bar, of rigid rotors with PBE0-D3(BJ)'s unscaled harmonic vibrations. The entropy of modes under about 100 cm⁻¹ is damped by Grimme's formula. Only one conformer counts, so entropies and free energies of floppy molecules are rough. All the methods share these terms, and the spin–orbit shift.", "charges_and_bond_orders": "Intrinsic charges and spin populations come from the DFT code's own form of intrinsic atomic orbitals, and bond orders are Wiberg–Mayer indices in similar orbitals.", "spin_orbit_coupling": "Only degenerate radicals' first-order lowering is counted, from their PBE0 orbitals, or for a free atom from the DFT code's built-in PBE atom."}, "check_against_measurements": "This reaction counts as unchecked, as the check had too few cases like it. On 36 measured main-group bond enthalpies (nearly all to H, halogens or alkyls, and none of them to Ga or In), ωB97M-V is off by a mean of 10 kJ/mol (3.1%), and passes the marks that were set beforehand.", "check_of_the_search": "Of 139 random reactions that were searched again, with 2.5 times the effort and other random starts, 0 of 263 species and 2 of 32 saddles came out over 4 kJ/mol lower. The largest fall in a barrier was 41 kJ/mol (13%). The reaction enthalpies moved by a mean of 0.1 kJ/mol (0.04%). That leaves out 1 whose repeat hadn't ended.", "products_less_reactants": {"enthalpy_at_298_K_kJ_per_mol": {"ωB97M-V": 345.0, "PBE0-D3(BJ)": 329.3, "r²SCAN-D4": 316.7, "ωB97M(2)": 345.5, "CCSD(T)": 334.0}, "agreement": "The 5 values agree on its sign. They span 29 kJ/mol, or 8% of ωB97M-V's.", "its_parts_kJ_per_mol": {"ωB97M-V electronic energy": 360.4, "spin–orbit shift": 0.0, "PBE0-D3(BJ) zero-point energy": -20.7, "heating to 298 K": 5.3}, "PBE0-D3(BJ)_entropy_at_298_K_J_per_mol_K": 156, "ωB97M-V_Gibbs_energy_at_1_bar_kJ_per_mol": {"298 K": 299, "500 K": 267, "700 K": 236}, "D3(BJ)_dispersion's_part_of_PBE0's_value_kJ_per_mol": 6.4}, "the_broken_bond_in_PBE0-D3(BJ)": {"ligand": "NH2", "distances_Å": {"P–N": 1.663}, "bond_order": 1.03, "relaxed_force_constant_N_per_m": 403, "ligand's_intrinsic_charge_e": -0.24, "ligand's_Bader_charge_e": -0.67, "electronic_energy_to_part_the_unrelaxed_fragments_kJ_per_mol": 354, "their_relaxation_afterwards_kJ_per_mol": {"the rest": -4, "the ligand": -6}}, "ceilings_on_the_rate": {"method": "A rough ceiling, as no path was searched: the equilibrium constant, times the rate at which the two products would rejoin if every collision of hard spheres 5 Å across did so, and at most kT/h. A barrier to rejoining, a change of spin or the need to line up makes the real rate lower, perhaps by powers of ten. It's the forward rate alone, in the high-pressure limit, so a small molecule at a reactor's pressure can be far slower, and a surface far faster. The rates aren't checked against measurements, and an error of 10 kJ/mol changes one 8-fold at 300 °C. The methods share their entropies, whose error can be tenfold too, and isn't in the spread.", "200 °C": {"log10_of_the_rate_per_s": {"ωB97M-V": -19.9, "PBE0-D3(BJ)": -18.2, "r²SCAN-D4": -16.8, "ωB97M(2)": -20.0, "CCSD(T)": -18.7}, "spread_across_methods_in_powers_of_ten": 3.2, "in_ωB97M-V": {"set_by": "the products' parting", "ΔH_kJ_per_mol": 344, "log10_of_the_prefactor_of_exp(−ΔH/RT)_per_s": 18.1}}, "300 °C": {"log10_of_the_rate_per_s": {"ωB97M-V": -13.3, "PBE0-D3(BJ)": -11.9, "r²SCAN-D4": -10.8, "ωB97M(2)": -13.4, "CCSD(T)": -12.3}, "spread_across_methods_in_powers_of_ten": 2.6, "in_ωB97M-V": {"set_by": "the products' parting", "ΔH_kJ_per_mol": 344, "log10_of_the_prefactor_of_exp(−ΔH/RT)_per_s": 18.0}}, "400 °C": {"log10_of_the_rate_per_s": {"ωB97M-V": -8.7, "PBE0-D3(BJ)": -7.5, "r²SCAN-D4": -6.5, "ωB97M(2)": -8.8, "CCSD(T)": -7.9}, "spread_across_methods_in_powers_of_ten": 2.2, "in_ωB97M-V": {"set_by": "the products' parting", "ΔH_kJ_per_mol": 343, "log10_of_the_prefactor_of_exp(−ΔH/RT)_per_s": 17.9}}}, "species": [{"species": "PCl2(NH2)", "name": "aminodichlorophosphine", "formula": "H2Cl2NP", "spin": "singlet", "starts_relaxed": {"by the learned potential": 24, "by DFT, until clearly higher": 3}, "in_PBE0-D3(BJ)": {"bonds_to_the_centre": [{"ligand": "Cl", "count": 1, "distances_Å": {"P–Cl": 2.057}, "bond_order": 0.9, "relaxed_force_constant_N_per_m": 239, "ligand's_intrinsic_charge_e": -0.27}, {"ligand": "Cl", "count": 1, "distances_Å": {"P–Cl": 2.091}, "bond_order": 0.84, "relaxed_force_constant_N_per_m": 200, "ligand's_intrinsic_charge_e": -0.32}, {"ligand": "NH2", "count": 1, "distances_Å": {"P–N": 1.663}, "bond_order": 1.03, "relaxed_force_constant_N_per_m": 403, "ligand's_intrinsic_charge_e": -0.24}], "angles_degrees": {"Cl–P–Cl": [98], "Cl–P–N": [98, 105]}, "centre's_charge_e": {"intrinsic": 0.83, "Bader": 1.83}, "dipole_moment_D": 2.64, "highest_filled_level_eV": -7.81, "orbital_gap_eV": 6.81, "zero_point_energy_kJ_per_mol": 78.7, "entropy_at_298_K_J_per_mol_K": 326, "strongest_harmonic_infrared_bands_[cm⁻¹,km/mol]": [[485, 167], [522, 207], [875, 72], [1575, 53], [3677, 54]], "atoms_Å": "P 0.000 0.000 0.000; Cl 0.151 0.964 1.811; Cl 2.020 -0.479 -0.249; N -0.236 1.336 -0.962; H 0.383 2.132 -0.905; H -0.551 1.140 -1.900"}}, {"species": "PCl2", "name": "phosphorus dichloride", "formula": "Cl2P", "spin": "doublet", "⟨S²⟩_in_ωB97M-V": 0.753, "starts_relaxed": {"by the learned potential": 8, "by DFT, until clearly higher": 3}, "in_PBE0-D3(BJ)": {"bonds_to_the_centre": [{"ligand": "Cl", "count": 2, "distances_Å": {"P–Cl": 2.034}, "bond_order": 1.05, "relaxed_force_constant_N_per_m": 269, "ligand's_intrinsic_charge_e": -0.21}], "angles_degrees": {"Cl–P–Cl": [102]}, "centre's_charge_e": {"intrinsic": 0.42, "Bader": 1.13}, "centre's_intrinsic_spin_population": 0.84, "dipole_moment_D": 0.57, "highest_filled_level_eV": -6.64, "orbital_gap_eV": 3.46, "zero_point_energy_kJ_per_mol": 7.6, "entropy_at_298_K_J_per_mol_K": 287, "strongest_harmonic_infrared_bands_[cm⁻¹,km/mol]": [[207, 1], [524, 145], [534, 38]], "atoms_Å": "P 0.000 0.000 0.000; Cl -0.631 -0.293 1.912; Cl 1.690 -1.129 -0.078"}}, {"species": "NH2", "name": "aminyl radical", "formula": "H2N", "smiles": "[NH2]", "spin": "doublet", "⟨S²⟩_in_ωB97M-V": 0.753}], "run_times": ["search over shapes, conformers and spins, with the learned potential OrbMol-v2, 3 runs (3 to 6 atoms): 11 to 25 s each on 4 vCPUs (AMD EPYC).", "PBE0-D3(BJ) relaxations and vibrations, in the DFT code, 3 runs (3 to 6 atoms): 11 to 133 s each on 4 vCPUs (AMD EPYC).", "single points in four functionals, with PBE0's charges and bond orders, in the DFT code, 3 runs (3 to 6 atoms): 11 to 44 s each on 4 vCPUs (AMD EPYC).", "CCSD(T) in a triple-zeta basis, and MP2 in a quadruple-zeta one, in the DFT code (6 atoms): 19 s on 8 vCPUs (AMD EPYC).", "CCSD(T) in a triple-zeta basis, and MP2 in a quadruple-zeta one, in the DFT code, 2 runs (3 atoms): 6 to 9 s each on 4 vCPUs (AMD EPYC).", "PBE0-D3(BJ) single points of the two unrelaxed fragments, in the DFT code (3 atoms): 6 s on 4 vCPUs (AMD EPYC)."]}